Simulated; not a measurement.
{"formula": "Ba8Bi5F", "space_group": "I-4", "property": "effective masses", "method": {"name": "r²SCAN+rVV10 without spin–orbit coupling or phonons, as the bare bands' conductivity masses, averaged over each edge's carriers at 300 K", "program": "The DFT code and BoltzTraP2 26.3.1"}, "notes": ["A carrier's mass is the harmonic mean over directions.", "The distance to the next band is the least at one k-point, among the states within 0.1 eV of the edge.", "Spin–orbit coupling on its heavy atoms can change the masses markedly.", "Spin–orbit coupling splits a degenerate valence top, and can make the holes' density-of-states mass lighter.", "The remaining notes are on the crystal's structure and ground state.", "The ground state's two gaps alone don't show whether spin–orbit coupling has inverted the bands.", "Without spin–orbit coupling, the gap in r²SCAN+rVV10 of a compound of Pb, Bi or Po can be far wider than the real one, as it is in PbTe and Bi₂Te₃.", "With spin–orbit coupling a gap in r²SCAN+rVV10 is usually too narrow, unless the bands are inverted, so it needn't be nearer the real one than the gap without."], "caution": "Some of these results are doubtful; see the notes after them.", "structure": {"cell": {"a": 10.367, "c": 10.703}, "sites": [["Ba", "8g", 0.0642, 0.1961, 0.2963], ["Ba", "8g", 0.0779, 0.3161, 0.9276], ["Bi", "2a", 0, 0, 0], ["Bi", "8g", 0.1255, 0.2485, 0.6161], ["F", "2c", 0, 0.5, 0.25]], "relaxed_in": "r²SCAN+rVV10", "starting_structure": "a calculated one from the Alexandria database"}, "values": {"electron_mass_mₑ": 0.29, "electron_masses_by_direction_mₑ": {"in the ab plane": 0.48, "along c": 0.16}, "electron_density_of_states_mass_mₑ": 0.29, "effective_density_of_conduction_states_at_300_K_per_cm3": 3.9e+18, "conduction_bottom_at": "Γ", "distance_to_the_next_conduction_band_eV": 0.38, "hole_mass_mₑ": 0.61, "hole_masses_by_direction_mₑ": {"in the ab plane": 0.54, "along c": 0.84}, "hole_density_of_states_mass_mₑ": 1.2, "effective_density_of_valence_states_at_300_K_per_cm3": 3.5e+19, "valence_top_at": "Γ", "distance_to_the_next_valence_band_eV": 0.0}, "ground_state": {"method": "r²SCAN+rVV10", "program": "dft", "energy_above_hull_meV_per_atom": 99, "magnetic_order": "none"}, "notes_on_the_results": {"notes": ["Two bands meet at the valence top, to within 5 meV.", "Spin–orbit coupling may invert these bands, which would make these masses false."], "on_the_method": {"known_error": "Spin–orbit coupling takes much of this crystal's gap, so these masses can be far off, which our tests don't cover."}}, "run_times": {"this_property": ["r²SCAN+rVV10 single point with band energies, 6 runs (14 atoms, 45 k-points): from 11 s (bands at 18 k-points) to 68 s (bands at 320 k-points) on 16 vCPUs (AMD EPYC), summing to 4.6 min.", "BoltzTraP2, band interpolation and Boltzmann transport (14 atoms, 5 bands, 460 irreducible k-points): 10 s on 4 vCPUs (AMD EPYC).", "Together these used 74 vCPU-minutes."]}}